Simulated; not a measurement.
{"formula": "HfZrCo2", "space_group": "Fm-3m", "property": "magnetocrystalline anisotropy and orbital moments", "method": {"name": "r²SCAN with spin–orbit coupling, by second variation with a local stand-in for r²SCAN's exchange–correlation kernel in the spins' response", "program": "dft", "known_error": "We haven't tested its orbital moments against measurements."}, "notes": ["Orbital moments are means over a site's atoms, within atomic spheres, in second variation, and positive where parallel to the atom's spin.", "The finest k-mesh has 512 points, with 48 empty bands and a smearing of 0.1 eV.", "The remaining notes are on the crystal's structure and ground state.", "r²SCAN puts the magnetic metals Cr, Fe and Co too low in energy beside many of their compounds, so one that has been made can seem unstable, most of all where that element is among its competing phases.", "r²SCAN can give a metal moments that are too large, or that the real one lacks, and can choose the wrong order."], "values": {"anisotropy_constant_MJ_per_m3": null, "spin_magnetisation_T": 0.34, "orbital_moments_μB": {"spins along a": {"Zr": -0.026, "Co": 0.057}}}, "structure": {"cell": {"a": 6.378}, "sites": [["Hf", "4a", 0, 0, 0], ["Zr", "4b", 0.5, 0.5, 0.5], ["Co", "8c", 0.25, 0.25, 0.25]], "relaxed_in": "r²SCAN", "starting_structure": "a calculated one from the Materials Project"}, "ground_state": {"method": "r²SCAN", "program": "dft", "energy_above_hull_meV_per_atom": 3, "magnetic_order": "ferromagnetic"}, "notes_on_the_results": {"notes": ["Spin–orbit coupling is added to the collinear state by second variation. In r²SCAN the spin moments within atomic spheres are Hf −0.21, Zr −0.21, Co 1.46 μB.", "The crystal and its order are cubic, so to second order in the coupling no direction is favoured. The fourth-order constant that is left isn't calculated. In a metal it is usually some hundredths of a MJ/m³, but can be much more where an atom has a large orbital moment."]}, "run_times": {"this_property": ["r²SCAN single point with force-theorem magnetic anisotropy (4 atoms, 8×8×8 k-mesh, spin-polarised): 25 s on 4 vCPUs (Intel Xeon)."]}}